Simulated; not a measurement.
{"formula": "Ho3Cu4Sn4", "space_group": "Immm", "property": "plasma frequency and Fermi velocity", "method": {"name": "r²SCAN", "program": "Our DFT code and BoltzTraP2 26.3.1", "known_error": "In our tests on 28 metals, its plasma frequencies missed the measured ones by 13% in the median and were mostly too high, most of all in the magnets Fe and FeSn, at 1.7 and 2.6 times the measured."}, "notes": ["BoltzTraP2 interpolated the bands from 454 irreducible k-points. The sums over the Fermi surface are at 300 K, without spin–orbit coupling. The plasma frequency is Drude's, unscreened. All electrons are taken to have one mean free path λ, which isn't calculated. Correlations that make electrons heavier are left out.", "The remaining notes are on the crystal's structure and ground state.", "Ho is calculated as trivalent, with its 4f electrons held in the core, so their moment and levels are left out. Its PAW file is pslibrary's, regenerated with an added f projector that was set by agreement with VASP.", "r²SCAN puts grey tin, the reference for Sn, about 0.1 eV per atom too far below white tin, the metal (against the real difference in Mehl et al., arXiv:2010.07168). So a metal's formation energy can be about 0.1 eV too high for each Sn atom, as our fit to measured intermetallics also finds, with a wide scatter. That changes its energy above the hull only where elemental Sn is a competing phase.", "The ground state's values with spin–orbit coupling are our DFT code's without it, plus the changes that VASP finds in r²SCAN, since our DFT code can't add it with our PAW files that hold 4f electrons in the core."], "values": {"plasma_frequency_eV": 3.17, "rms_fermi_velocity_1e5_m_per_s": 6.4, "resistivity_times_mean_free_path_1e-16_ohm_m2": 33.4, "lowest_plasma_frequency_eV": 2.52, "highest_plasma_frequency_eV": 3.85, "resistivity_times_mean_free_path_along_best_axis_1e-16_ohm_m2": 24.1, "resistivity_times_mean_free_path_along_worst_axis_1e-16_ohm_m2": 50.3}, "structure": {"cell": {"a": 4.425, "b": 6.903, "c": 14.577}, "sites": [["Ho", "2a", 0, 0, 0], ["Ho", "4j", 0.5, 0, 0.3684], ["Cu", "8l", 0, 0.3125, 0.3291], ["Sn", "4h", 0, 0.2029, 0.5], ["Sn", "4i", 0, 0, 0.2163]], "relaxed_in": "r²SCAN", "starting_structure": "a calculated one from the Materials Project"}, "ground_state": {"method": "r²SCAN", "program": "our DFT code", "energy_above_hull_meV_per_atom": 10, "magnetic_order_without_4f_moments": "none"}, "notes_on_the_results": {"notes": ["The plasma frequency is 3.85 eV along a, 3.00 along b and 2.52 along c, with a root mean square of 3.17. On their own k-mesh, these sums have 0.19 states per eV and atom at the Fermi level.", "The resistivity times λ is 24.1 × 10⁻¹⁶ Ω m² along a, 35.1 along b and 50.3 along c, with a harmonic mean of 33.4."]}, "run_times": {"this_property": ["Our DFT code, r²SCAN single point with band energies, 5 runs (11 atoms, 192 k-points): from 12 s (bands at 171 k-points) to 24 s (bands at 454 k-points) on 16 vCPUs (AMD EPYC), summing to 90 s.", "BoltzTraP2, band interpolation and Boltzmann transport, 3 runs (11 atoms, 4 bands): from 5 s (454 irreducible k-points) to 6 s (171 irreducible k-points) on 4 vCPUs (Intel Xeon), summing to 17 s.", "Together these used 25 vCPU-minutes."]}}